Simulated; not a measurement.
{"formula": "Ta6W3Ru", "space_group": "P2_1/m", "property": "relaxed structure and formation energy", "method": {"name": "r²SCAN", "program": "dft", "known_error": "On alloys and other crystals with few anions or none in our tests, it missed measured formation enthalpies by 0.05 eV per atom and volumes by 1.5% on average. Its competing phases and elements may have used any of our builds. Put on one zero, their energies agreed within 0.13 meV per atom in nine of ten, but about one magnetic run in fifty ended in another state."}, "notes": ["A learned potential took the relaxation's first steps, and DFT finished it. No distortion of lower symmetry was looked for, except any that an order of spins or orbitals brings, so the crystal may be unstable against one.", "The values with spin–orbit coupling rest on a further run, with no atom moved. All the others leave it out.", "The hull is built from a list of measured and predicted phases of these elements, in the same method. Most of those were relaxed by a learned potential and then loosely by DFT, which in a few left the potential's cell as it was.", "In our tests the cohesive energies of 22 transition metals missed by 0.4 eV per atom on average, and a compound carries its elements' errors in proportion.", "The states at the Fermi level are averaged over about 0.1 eV.", "A label such as Ta1 counts that element's sites, in the structure's order.", "The formation energy is relative to bcc Ta, bcc W and hcp Ru.", "Our list of phases has no other structure of this formula, so none was compared."], "structure": {"cell": {"a": 7.892, "b": 4.573, "c": 9.658, "beta": 105.77}, "sites": [["Ta", "2e", 0.0459, 0.25, 0.399], ["Ta", "2e", 0.253, 0.25, 0.9972], ["Ta", "2e", 0.3499, 0.25, 0.2994], ["Ta", "2e", 0.4468, 0.25, 0.6029], ["Ta", "2e", 0.6511, 0.25, 0.1957], ["Ta", "2e", 0.8538, 0.25, 0.8044], ["W", "2e", 0.1509, 0.25, 0.7011], ["W", "2e", 0.7468, 0.25, 0.5], ["W", "2e", 0.951, 0.25, 0.1005], ["Ru", "2e", 0.5497, 0.25, 0.9019]], "relaxed_in": "r²SCAN", "before_relaxation": {"source": "a calculated one from the Alexandria database", "space_group": "P2_1/m", "cell": {"a": 7.936, "b": 4.593, "c": 9.711, "beta": 105.88}, "sites": [["Ta", "2e", 0.0458, 0.25, 0.399], ["Ta", "2e", 0.2529, 0.25, 0.9974], ["Ta", "2e", 0.3499, 0.25, 0.2994], ["Ta", "2e", 0.447, 0.25, 0.6026], ["Ta", "2e", 0.6511, 0.25, 0.196], ["Ta", "2e", 0.854, 0.25, 0.8039], ["W", "2e", 0.1508, 0.25, 0.7013], ["W", "2e", 0.7469, 0.25, 0.4997], ["W", "2e", 0.951, 0.25, 0.1004], ["Ru", "2e", 0.55, 0.25, 0.9018]]}}, "values": {"formation_energy_eV_per_atom": -0.185, "energy_above_hull_meV_per_atom": 13, "cohesive_energy_eV_per_atom": 7.98, "band_gap_eV": 0.0, "states_at_fermi_level_per_eV_per_atom": 0.52, "unenhanced_sommerfeld_coefficient_mJ_per_K2_per_mol_of_atoms": 1.23, "density_g_per_cm3": 17.21, "volume_Å3_per_atom": 16.77, "magnetic_order": "none", "formation_energy_with_spin_orbit_eV_per_atom": -0.186, "band_gap_with_spin_orbit_eV": 0.0, "states_at_fermi_level_with_spin_orbit_per_eV_per_atom": 0.52, "dimensions_of_bonding": 3, "is_polar": false, "nearest_neighbours_Å": {"Ta–Ru": 2.73, "Ta–W": 2.75, "Ta–Ta": 2.81}, "neighbours": {"Ta1": "7 W at 2.77 to 2.83 Å and 7 Ta (1 at 2.82 and 6 at 3.20 to 3.25 Å)", "Ta2 and Ta5": "3 Ru at 2.73 to 2.80 Å, 4 W at 2.75 to 2.83 Å and 7 Ta (1 at 2.81 to 2.82 and 6 at 3.17 to 3.24 Å)", "Ta3": "8 Ta (3 at 2.81 and 5 at 2.82 Å), 4 W (1 at 3.20, 1 at 3.21 and 2 at 3.22 Å) and 2 Ru at 3.24 Å", "Ta4": "4 W (1 at 2.75, 2 at 2.78 and 1 at 2.81 Å), 1 Ru at 2.78 Å and 9 Ta (3 at 2.81 to 2.82 and 6 at 3.23 to 3.28 Å)", "Ta6": "5 W at 2.75 to 2.83 Å, 1 Ru at 2.81 Å and 8 Ta (2 at 2.82 and 6 at 3.19 to 3.27 Å)", "W1": "8 Ta at 2.75 to 2.81 Å, 1 Ru at 3.22 Å and 5 W (2 at 3.22, 2 at 3.24 and 1 at 3.25 Å)", "W2": "11 Ta (8 at 2.78 to 2.83 and 3 at 3.20 to 3.22 Å) and 3 W (2 at 3.24 and 1 at 3.25 Å)", "W3": "9 Ta (8 at 2.75 to 2.82 and 1 at 3.21 Å), 4 W (2 at 3.22 and 2 at 3.23 Å) and 1 Ru at 3.23 Å", "Ru": "10 Ta (8 at 2.73 to 2.81 and 2 at 3.24 Å), 2 Ru at 3.20 Å and 2 W at 3.22 and 3.23 Å"}, "lowest_mixture_of_other_formulas": [{"formula": "Ta4WRu", "space_group": "P4/mmm", "share_of_atoms": 0.6, "formation_energy_eV_per_atom": -0.258, "structure_is_from": "Alexandria"}, {"formula": "TaW", "space_group": "Imma", "share_of_atoms": 0.4, "formation_energy_eV_per_atom": -0.107, "structure_is_from": "OQMD"}], "energy_above_that_mixture_meV_per_atom": 13}, "notes_on_the_results": {"notes": ["The relaxed crystal is itself among the listed phases, one from Alexandria.", "No lower state came from starting with parallel or opposed spins."]}, "run_times": {"relaxation_and_ground_state": ["The learned potential PET-MAD, first guess at the structure, which DFT may not use (20 atoms): 13 s on 4 vCPUs (Intel Xeon).", "r²SCAN single point, 13 runs: from 20 s (20 atoms, 32 k-points, spin-polarised) to 2.7 min (40 atoms, 60 k-points, spin-polarised, light settings) on 4 vCPUs, summing to 16 min.", "r²SCAN relaxation (20 atoms, 120 k-points, 6 steps): 47 s on 4 vCPUs (Intel Xeon 6975P-C).", "r²SCAN relaxation (20 atoms, 270 k-points, 5 steps): 36 s on 16 vCPUs (AMD EPYC).", "r²SCAN single point with band energies (20 atoms, 140 k-points, bands at 200 k-points): 3.4 min on 4 vCPUs (Intel Xeon Platinum 8259CL).", "r²SCAN single point with density of states (20 atoms, 70 k-points, 560-point k-mesh for the density of states): 47 s on 4 vCPUs (Intel Xeon 6975P-C).", "r²SCAN+SOC single point with density of states (20 atoms, 70 k-points, 560-point k-mesh for the density of states): 87 s on 16 vCPUs (AMD EPYC).", "Together these used 2.0 vCPU-hours."]}}